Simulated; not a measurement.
{"formula": "K3BiPu2Te6", "space_group": "C2/m", "property": "magnetic ordering temperature, exchange couplings and magnons", "method": {"name": "r²SCAN+rVV10 fit to collinear orders' energies, with a classical Monte Carlo", "program": "The DFT code and UppASD 6.0.2", "known_error": "Our tests had too few crystals with such spins to give its error."}, "notes": ["These values belong to the calculated collinear order, which may well not be the real one, and another order would have others.", "The couplings are from the energies of collinear orders, with the relaxed crystal held. 16 runs were made, in cells of up to 24 atoms. The k-meshes have 24 to 45 points.", "The Curie–Weiss temperature is much rougher than an ordering temperature, and can have the wrong sign where couplings compete.", "With the same couplings, quantum spins S would have mean-field and Curie–Weiss temperatures (S + 1)/S times as large as these classical ones.", "The remaining notes are on the crystal's structure and ground state.", "A partly filled 5f shell has several states in r²SCAN, and a calculation can end in one that is up to 0.1 eV per atom above the lowest, with another gap and another ranking of the magnetic orders.", "With moments on an open 5f shell, the gap in r²SCAN+rVV10 was typically one to two thirds of HSE06's in our tests, both without spin–orbit coupling, which may narrow them.", "r²SCAN+rVV10 can choose the wrong magnetic order, or give one to a crystal that really has none."], "caution": "Some of these results are doubtful; see the notes after them.", "values": {"neel_temperature_K": null}, "structure": {"cell": {"a": 7.878, "b": 13.861, "c": 8.482, "beta": 108.48}, "sites": [["K", "2a", 0, 0, 0], ["K", "4g", 0, 0.3338, 0], ["Bi", "2d", 0, 0.5, 0.5], ["Pu", "4h", 0, 0.1667, 0.5], ["Te", "4i", 0.2372, 0, 0.7143], ["Te", "8j", 0.2379, 0.3342, 0.7142]], "relaxed_in": "r²SCAN+rVV10", "starting_structure": "a calculated one from the Alexandria database"}, "ground_state": {"method": "r²SCAN+rVV10", "program": "dft", "energy_above_hull_meV_per_atom": 3, "magnetic_order": "antiferromagnetic"}, "notes_on_the_results": {"notes": ["Because of the f moments of Pu, none of the figures below is given as a value.", "They are fitted to E = −Σ J e·e over pairs of unit vectors, so a positive J favours parallel spins. There are 7 couplings, out to 9.1 Å, which take in those of longer bonds. Of the couplings, 2 are too small to tell from none, and taken as none. The fit misses the energies by 1.8 meV per spin, where those energies span 38 meV per spin. So large a misfit could hide weak couplings that matter, so the results are rough. The spins are Pu 5.0 μB, by the orders' net moments. Spin–orbit coupling is left out, and the functional describes the f moments of Pu badly, so what follows may be far from the truth.", "The chief couplings in meV, each with the first atom's number of such neighbours and how their spins lie: Pu–Pu +9.4 (2 at 4.57 Å, parallel), −7.4 (1 at 4.62 Å, opposed), −2.6 (2 at 7.88 Å, parallel), +3.1 (4 at 7.97 Å, opposed), −6.0 (2 at 9.13 Å, opposed).", "All of one atom's couplings add up to: Pu +20.3 meV. In such a sum each counts as positive where it favours this order. In the model, parallel spins lie 6.8 meV per spin above this order, with the structure held.", "Cooled in UppASD, the model ends in a spiral or canted state, 0.73 meV per spin below this order. That gain is 6.7% of the cooled state's energy. In that state the Pu–Pu pairs at 4.57 Å that are parallel in this order have a mean cosine of +0.76, and the Pu–Pu pairs at 7.97 Å that are opposed in this order have a mean cosine of −0.17. The gain is under twice what the fit misses its own energies by, so it doesn't show which state is really lower.", "In a classical Monte Carlo (UppASD) the cooled state orders at 21 K, against 84 K in mean field. That state isn't the collinear order that was calculated. In one direction its order has next to no stiffness, since its layers or chains are hardly coupled or since couplings cancel, and a lone layer or chain of such spins never quite orders. So the Monte Carlo's figure is only an estimate: the temperature at which the order spreads across the finite sample that was simulated, or across one of its layers. Whether and where the real crystal orders would depend on its anisotropy and on quantum fluctuations, which are left out. The Curie–Weiss temperature is +26 K for these classical spins.", "The fit has strong couplings of opposite signs at about 7.9 Å. They may stand in for a longer bond that it lacks, in which case its ordering temperature and magnons may be far off.", "The remaining notes are on the crystal's structure and ground state.", "The ground state's moments on plutonium are the spins alone, without the orbital moments that spin–orbit coupling brings. The real moments on plutonium, and their order, may be quite different, or they may vanish.", "The ground state's band edges weren't searched for again with spin–orbit coupling, so its gap with that may be too wide."]}, "run_times": {"this_property": ["r²SCAN+rVV10 single point, 16 runs (spin-polarised): from 92 s (12 atoms, 45 k-points) to 15 min (24 atoms, 30 k-points) on 16 vCPUs, summing to 1.7 h.", "UppASD, classical Heisenberg Monte Carlo temperature scan with the model's ground state (4 spins and 22 couplings per cell, supercells of some thousands of spins): 71 s on 16 vCPUs (AMD EPYC).", "Together these used 27 vCPU-hours."]}}